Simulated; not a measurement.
{"formula": "CsRb3H4", "space_group": "I4/mmm", "property": "electric field gradients and quadrupole couplings", "method": {"name": "r²SCAN+rVV10", "program": "dft", "known_error": "In our tests on 74 crystals, 83 quadrupole couplings of various elements lay typically 10% from the measured ones, and within 25% four times in five, though small ones can be far off."}, "notes": ["The gradients are for atoms at rest. Vzz is the tensor's principal value of largest size. A coupling is the size of eQVzz/h, for the isotope's tabulated quadrupole moment Q (Stone, IAEA, INDC(NDS)-0833, 2021). A site's number counts its element's sites in the structure's order.", "Our tests had no ²H.", "The remaining notes are on the crystal's structure and ground state.", "The gap in r²SCAN+rVV10 is typically 20 to 30% too narrow, by our tests."], "values": {"sites": {"Cs": {"Vzz_1e21_V_per_m2": 3.47, "asymmetry": 0.0, "isotope": "133Cs", "quadrupole_coupling_size_MHz": 0.288, "highest_NQR_line_MHz": 0.062}, "Rb1": {"Vzz_1e21_V_per_m2": -2.39, "asymmetry": 0.0, "Vzz_axis": "along c (towards a neighbouring H)", "isotope": "87Rb", "quadrupole_coupling_size_MHz": 7.71, "highest_NQR_line_MHz": 3.85}, "Rb2": {"Vzz_1e21_V_per_m2": -0.171, "asymmetry": 0.0, "Vzz_axis": "along c (towards a neighbouring H)", "isotope": "87Rb", "quadrupole_coupling_size_MHz": 0.551, "highest_NQR_line_MHz": 0.276}, "H1": {"Vzz_1e21_V_per_m2": 0.023, "asymmetry": 0.24, "isotope": "2H", "quadrupole_coupling_size_MHz": 0.0016, "highest_NQR_line_MHz": 0.0013}, "H2": {"Vzz_1e21_V_per_m2": 0.015, "asymmetry": 0.0, "isotope": "2H", "quadrupole_coupling_size_MHz": 0.0011, "highest_NQR_line_MHz": 0.0008}}}, "structure": {"cell": {"a": 6.053, "c": 12.063}, "sites": [["Cs", "2a", 0, 0, 0], ["Rb", "2b", 0, 0, 0.5], ["Rb", "4d", 0, 0.5, 0.25], ["H", "4c", 0, 0.5, 0], ["H", "4e", 0, 0, 0.2601]], "relaxed_in": "r²SCAN+rVV10", "starting_structure": "a calculated one from the Alexandria database"}, "ground_state": {"method": "r²SCAN+rVV10", "program": "dft", "energy_above_hull_meV_per_atom": 10, "magnetic_order": "none"}, "run_times": {"this_property": ["r²SCAN+rVV10 single point with electric field gradients (8 atoms, 200 k-points): 11 s on 4 vCPUs (Intel Xeon)."]}}